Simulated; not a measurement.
{"material": "amorphous Hf₂Si₂O₅N₂", "defect": "C in place of N", "method": "These results are calculated by density functional theory, in the hybrid HSE06 unless a key names another functional. The film is modelled by 6 periodic cells, with no surface, which were chosen from 12 for a low energy, a wide gap and few dangling bonds. First the learned potential PET-MAD-S 1.6 quenched them from the melt at about 70 K/ps, with springs to keep hot anions from pairing. r²SCAN then aged each by keeping whichever of over 100 local disturbances lowered it, and r²SCAN+rVV10 relaxed it to zero stress. Plain r²SCAN then relaxed its atoms once more. Each site is a random N atom of a cell. The film only relaxes about the defect, and isn't melted or annealed with it, so an impurity that was there during growth may be bonded otherwise. Our plane-wave PAW DFT code relaxed each charge at fixed volume and spin, first in r²SCAN (500 eV) from distorted starts and from the neighbouring charges' structures, and then in HSE06 (450 eV) from the best of those, at Γ. Spin–orbit coupling and zero-point motion are left out. Charged cells have Kumagai and Oba's correction, and vertical levels that of Gake et al., both in our own code, with the film's dielectric constants from perturbation theory in r²SCAN, at Γ in one to three of its cells.", "known_error": "In our tests, mostly on vacancies, H and main-group guests in oxides and nitrides, a site's thermodynamic level in HSE06 moved by 0.05 eV in VASP at the same structures (root mean square), by 0.2 in a cell four times as large, and by 0.2 with 60% more starts, which moved a mean of six sites by 0.1. Most hardly moved, and a few by 1 eV or more. Those starts moved HSE06's vertical levels by 0.4 eV, and formation energies in both HSE06 and r²SCAN by 0.2, apart from two sites in Si₃N₄. Where we compared them, HSE06's gaps of such cells lay from about 1.5 eV under measured ones (SiO₂ and AlN) to about 1 over (Nb₂O₅), so whether a level near an edge is in a real film's gap isn't settled.", "check_against_measurements": "We found no measured level of an identified defect in an amorphous nitride. In HSE06, eleven vertical levels in amorphous oxides were 0.9 eV from measured absorption, photoemission and detrapping energies (root mean square), which misses our bar of 0.6, though an absorption also has the attraction that these leave out. The error in a change was 1.2 eV, against 2.1 for predicting none. HSE06's thermodynamic levels in two silicate glasses failed against redox potentials in melts: under 80% of pairs were in order, and changes were worse than predicting none. A melt compensates each charge and these cells don't, and the errors follow the defect's charge, by about 1 eV for each unit.", "definitions": "A level is the Fermi level at which two relaxed charges are equal in energy, whatever barrier lies between them. A vertical level keeps the atoms of its first charge, and has no attraction between electron and hole. Each method's edges are its own highest filled and lowest empty levels of the same cell with nothing added. They can be tail states, and they and the film's own traps can lie on the miscoordinated atoms that a fast quench leaves. U is the level at which a charge gains an electron less that at which it loses one. It is given only at sites where every carrier is on or beside the defect, so its mean needn't be the difference of the mean levels. A carrier counts as spread if under about half of it lies in a sphere of 15 atoms' volume. So small a cell can't hold a shallow, hydrogen-like state. A state with no unpaired electron is spin-restricted. Each method has its own state of each charge, which is the lowest that it found, except that one with a spread carrier has to be 0.7 eV lower to count, and one with a carrier trapped elsewhere 0.5 eV. Charges that weren't tried can be lower, as the film itself can trap further carriers. A bond is any contact within 0.45 Å of the covalent radii's sum that no third atom bridges at over 80°. Formation energies have the Fermi level at the method's own valence edge, and exchange atoms with graphite and N₂ molecules. They leave out what the glass itself gained, where undoing the defect shows a gain. An atom's spin or share is that in its Voronoi cell.", "charges_tried": ["+2", "+1", "0", "−1"], "site": "4 of 6", "place_angstrom": [3.97, 4.68, 9.17], "bonds_of_the_N_that_was_there_in_r2scan": "Hf at 2.08, Hf at 2.11, Hf at 2.15, Hf at 2.26 Å", "the_host_cells_atoms_by_number_of_bonds_in_r2scan": {"Hf": {"5": 7, "6": 10, "7": 2, "9": 1}, "N": {"3": 12, "4": 8}, "O": {"2": 21, "3": 29}, "Si": {"4": 19, "5": 1}}, "structure_before_relaxing_made_from_the_r2scan_host": {"lattice_angstrom": [[10.876, -0.064, -0.208], [-0.064, 11.077, -0.252], [-0.207, -0.256, 11.695]], "positions_angstrom": {"Hf1": [4.78, 10.76, 4.33], "Hf2": [4.6, 4.97, 7.13], "Hf3": [8.33, 6.34, 6.22], "Hf4": [5.16, 3.08, 9.85], "Hf5": [0.09, 10.51, 6.63], "Hf6": [8.18, 7.62, 2.85], "Hf7": [7.34, 10.61, 2.22], "Hf8": [6.65, -0.38, 10.93], "Hf9": [1.3, 1.28, 0.93], "Hf10": [2.22, 3.99, 10.44], "Hf11": [4.92, 8.63, 1.07], "Hf12": [3.78, 6.69, 9.64], "Hf13": [10.32, 2.46, 8.62], "Hf14": [0.69, 7.73, 10.58], "Hf15": [10.52, 0.1, 3.29], "Hf16": [7.01, 2.77, 0.82], "Hf17": [1.5, 6.82, 6.31], "Hf18": [8.03, 11.08, 7.68], "Hf19": [4.77, 5.28, 1.6], "Hf20": [4.99, 7.99, 6.64], "N21": [1.23, 8.74, 6.93], "N22": [5.94, 4.15, 11.49], "N23": [5.22, 6.91, -0.14], "N24": [10.38, 5.94, 6.03], "N25": [1.42, 2.44, 9.31], "N26": [2.34, 0.2, 10.92], "N27": [2.92, 3.88, 3.04], "N28": [2.6, 6.42, 4.58], "N29": [2.5, 8.68, 9.62], "N30": [9.64, 3.83, 10.02], "N31": [8.99, 10.16, 6.06], "N32": [3.35, 6.75, 7.4], "N33": [7.63, 6.15, 10.36], "N34": [4.21, 8.77, 4.86], "N35": [0.73, 7.76, 0.91], "N36": [2.93, 9.2, 0.6], "N37": [7.1, 5.98, 1.68], "N38": [9.95, 5.52, 0.33], "N39": [0.99, 3.45, 0.55], "O40": [4.41, 1.54, 3.95], "O41": [8.0, 5.79, 4.16], "O42": [3.06, 1.56, 1.74], "O43": [8.05, 7.36, 7.91], "O44": [10.43, 0.84, 11.08], "O45": [8.97, 2.98, 0.71], "O46": [1.92, 6.05, 10.22], "O47": [5.91, 6.26, 6.28], "O48": [10.16, 6.56, 9.58], "O49": [6.83, 10.48, 4.31], "O50": [2.95, 5.06, 0.72], "O51": [0.26, 1.72, 2.59], "O52": [1.83, -0.13, 8.32], "O53": [3.73, 4.13, 5.65], "O54": [3.91, 1.2, 8.81], "O55": [4.19, 7.27, 2.45], "O56": [6.6, 0.81, 1.16], "O57": [8.64, 1.17, 3.49], "O58": [5.48, 5.11, 3.51], "O59": [5.2, 10.19, 2.43], "O60": [0.64, 0.15, 5.17], "O61": [4.99, 0.52, 6.43], "O62": [2.11, 8.69, 3.16], "O63": [3.95, 9.69, 7.68], "O64": [9.67, 3.47, 4.57], "O65": [7.55, 3.47, 2.97], "O66": [4.72, 9.78, 11.01], "O67": [9.97, 7.06, 2.67], "O68": [0.77, 10.41, 1.72], "O69": [10.16, 0.51, 8.09], "O70": [6.14, -0.03, 8.81], "O71": [5.58, 7.3, 8.75], "O72": [7.81, 8.03, 4.84], "O73": [7.32, 2.53, 5.41], "O74": [7.0, 8.71, 1.55], "O75": [5.14, 3.16, 1.84], "O76": [10.6, 3.35, 6.96], "O77": [6.58, 9.43, 6.66], "O78": [10.43, 9.32, 10.37], "O79": [1.26, 4.31, 5.27], "O80": [3.6, 2.69, 10.92], "O81": [8.03, 4.54, 6.93], "O82": [9.02, 9.62, 2.91], "O83": [6.49, 1.7, 10.66], "O84": [7.12, 8.82, 10.09], "O85": [5.87, 3.34, 7.69], "O86": [8.47, -0.17, 9.84], "O87": [0.91, 5.44, 2.44], "O88": [8.6, 10.68, 0.28], "O89": [8.11, 2.01, 7.83], "Si90": [10.18, 3.81, 0.02], "Si91": [-0.07, 6.49, 1.67], "Si92": [9.51, 10.56, 10.77], "Si93": [2.67, 4.69, 4.55], "Si94": [1.86, 4.35, 1.74], "Si95": [8.36, 2.63, 4.15], "Si96": [4.78, 0.11, 7.95], "Si97": [7.03, 5.05, 3.13], "Si98": [7.62, 9.53, 5.4], "Si99": [3.04, 9.82, 10.88], "Si100": [2.33, 9.36, 8.07], "Si101": [9.25, 5.5, 10.38], "Si102": [1.62, 9.0, 1.64], "Si103": [3.32, 7.76, 3.81], "Si104": [7.16, 7.45, 9.27], "Si105": [10.62, 4.28, 5.64], "Si106": [7.31, 3.11, 6.94], "Si107": [6.72, 6.01, -0.08], "Si108": [2.34, 1.04, 9.47], "Si109": [3.94, 2.45, 2.72], "C110": [3.97, 4.68, 9.17]}}, "gap_in_hse06_ev": 4.31, "gap_in_r2scan_ev": 3.32, "levels": [{"charges": "+2/+1", "above_valence_edge_in_hse06_ev": 1.58, "below_conduction_edge_in_hse06_ev": 2.73, "above_valence_edge_in_r2scan_ev": 1.02}, {"charges": "+1/0", "above_valence_edge_in_hse06_ev": 2.64, "below_conduction_edge_in_hse06_ev": 1.68, "above_valence_edge_in_r2scan_ev": 1.81}, {"charges": "0/−1", "above_valence_edge_in_hse06_ev": 1.54, "below_conduction_edge_in_hse06_ev": 2.77, "above_valence_edge_in_r2scan_ev": 0.96}, {"charges": "+1/−1", "above_valence_edge_in_hse06_ev": 2.09, "below_conduction_edge_in_hse06_ev": 2.22, "above_valence_edge_in_r2scan_ev": 1.39}], "vertical_levels": [{"from_charge": "+2", "to_charge": "+1", "above_valence_edge_in_hse06_ev": 2.5, "below_conduction_edge_in_hse06_ev": 1.81}, {"from_charge": "+1", "to_charge": "+2", "above_valence_edge_in_hse06_ev": 0.59, "below_conduction_edge_in_hse06_ev": 3.72}, {"from_charge": "0", "to_charge": "+1", "above_valence_edge_in_hse06_ev": 0.08, "below_conduction_edge_in_hse06_ev": 4.23}, {"from_charge": "0", "to_charge": "−1", "above_valence_edge_in_hse06_ev": 2.51, "below_conduction_edge_in_hse06_ev": 1.8}, {"from_charge": "−1", "to_charge": "0", "above_valence_edge_in_hse06_ev": 0.63, "below_conduction_edge_in_hse06_ev": 3.68}], "u_by_charge_in_hse06_ev": {"+1": 1.06, "0": -1.09}, "states_in_hse06": [{"charge": "+2", "unpaired_electrons": 1, "carriers": "on or beside the defect", "lowest_of_the_charges_tried_at_fermi_levels": "below 1.58 eV", "formation_energy_in_r2scan_ev": 1.6, "correction_included_in_hse06_ev": 0.43, "bonds_of_the_added_C": "N at 1.39, Hf at 2.23, Hf at 2.27, Hf at 2.41, Hf at 2.56 Å", "new_bonds_between_anions": ["N32–C110 at 1.39 Å"], "atoms_with_most_spin": [{"atom": "C110", "spin": 0.46}, {"atom": "N32", "spin": 0.21, "from_the_added_atom_angstrom": 1.4, "bonds": "C at 1.39, Hf at 2.15, Hf at 2.22, Hf at 2.40 Å"}], "unpaired_electrons_tried_in_either_method": [1, 3], "starts": {"HSE06": 2, "r²SCAN": 11}, "largest_force_ev_per_angstrom": 0.056, "relaxed_positions_of_atoms_that_moved_over_0.15_angstrom": {"Hf2": [4.77, 4.84, 6.83], "Hf4": [5.06, 3.14, 9.73], "Hf5": [0.27, 10.4, 6.68], "Hf10": [1.98, 4.0, 10.51], "Hf12": [3.76, 6.77, 9.9], "Hf15": [10.62, 0.1, 3.45], "Hf16": [6.92, 2.83, 0.71], "Hf17": [1.52, 6.55, 6.52], "Hf18": [8.15, 10.99, 7.6], "Hf20": [5.52, 8.24, 6.58], "N21": [1.44, 8.54, 7.05], "N22": [5.85, 4.19, 11.34], "N28": [2.8, 6.38, 4.83], "N31": [9.23, 10.13, 5.96], "N32": [3.09, 5.73, 7.85], "N34": [4.39, 8.78, 4.94], "O43": [7.82, 7.42, 7.81], "O49": [6.86, 10.7, 4.25], "O51": [0.38, 1.69, 2.75], "O52": [1.95, -0.21, 8.37], "O53": [3.78, 3.88, 5.52], "O60": [0.86, 0.09, 5.24], "O62": [2.18, 8.6, 3.27], "O63": [4.09, 9.62, 7.71], "O68": [0.77, 10.35, 1.88], "O71": [5.43, 7.25, 8.69], "O77": [6.86, 9.7, 6.45], "O80": [3.5, 2.84, 10.81], "O82": [8.83, 9.62, 3.35], "O83": [6.29, 1.73, 10.57], "Si98": [7.96, 9.67, 4.99], "Si100": [2.48, 9.3, 8.13], "Si103": [3.42, 7.74, 3.97], "C110": [3.64, 4.82, 8.75]}}, {"charge": "+1", "unpaired_electrons": 0, "carriers": "on or beside the defect", "lowest_of_the_charges_tried_at_fermi_levels": "above 1.58 eV and below 2.09 eV", "formation_energy_in_r2scan_ev": 2.62, "correction_included_in_hse06_ev": 0.09, "bonds_of_the_added_C": "N at 1.50, Hf at 2.22, Hf at 2.22, Hf at 2.25, Hf at 2.39 Å", "new_bonds_between_anions": ["N32–C110 at 1.50 Å"], "unpaired_electrons_tried_in_either_method": [0, 2], "starts": {"HSE06": 1, "r²SCAN": 17}, "largest_force_ev_per_angstrom": 0.035, "relaxed_positions_of_atoms_that_moved_over_0.15_angstrom": {"Hf2": [4.73, 4.89, 6.9], "Hf4": [5.0, 3.22, 9.72], "Hf5": [0.27, 10.4, 6.68], "Hf10": [2.05, 4.01, 10.43], "Hf12": [3.79, 6.74, 9.83], "Hf15": [10.61, 0.1, 3.45], "Hf16": [6.92, 2.82, 0.69], "Hf17": [1.54, 6.54, 6.54], "Hf18": [8.14, 10.99, 7.6], "Hf20": [5.5, 8.24, 6.58], "N21": [1.42, 8.55, 7.04], "N28": [2.81, 6.37, 4.83], "N31": [9.22, 10.15, 5.96], "N32": [3.05, 5.76, 7.87], "N34": [4.38, 8.78, 4.92], "O43": [7.88, 7.41, 7.82], "O44": [10.39, 0.8, 11.23], "O45": [8.88, 3.03, 0.6], "O46": [1.91, 6.11, 10.37], "O49": [6.85, 10.68, 4.25], "O51": [0.37, 1.69, 2.75], "O53": [3.8, 3.9, 5.54], "O60": [0.86, 0.09, 5.24], "O62": [2.18, 8.59, 3.26], "O68": [0.76, 10.34, 1.89], "O77": [6.86, 9.68, 6.45], "O80": [3.5, 2.8, 10.85], "O82": [8.83, 9.62, 3.34], "O83": [6.29, 1.75, 10.56], "Si98": [7.96, 9.66, 4.99], "Si100": [2.47, 9.3, 8.13], "Si103": [3.42, 7.73, 3.96], "C110": [3.64, 4.77, 8.82]}}, {"charge": "0", "unpaired_electrons": 1, "carriers": "on or beside the defect", "formation_energy_in_r2scan_ev": 4.43, "bonds_of_the_added_C": "Hf at 2.16, Hf at 2.17, Hf at 2.20, Hf at 2.27 Å", "atoms_with_most_spin": [{"atom": "C110", "spin": 0.63}, {"atom": "N32", "spin": 0.12, "from_the_added_atom_angstrom": 2.7, "bonds": "Hf at 2.15, Hf at 2.21, Hf at 2.21, Hf at 2.31 Å"}], "unpaired_electrons_tried_in_either_method": [1], "starts": {"HSE06": 1, "r²SCAN": 14}, "largest_force_ev_per_angstrom": 0.008}, {"charge": "−1", "unpaired_electrons": 0, "lowest_of_the_charges_tried_at_fermi_levels": "above 2.09 eV", "formation_energy_in_r2scan_ev": 5.39, "correction_included_in_hse06_ev": 0.13, "bonds_of_the_added_C": "Hf at 2.08, Hf at 2.11, Hf at 2.14, Hf at 2.20 Å", "unpaired_electrons_tried_in_either_method": [0], "starts": {"HSE06": 1, "r²SCAN": 8}, "largest_force_ev_per_angstrom": 0.039}]}